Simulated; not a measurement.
{"material": "amorphous SiO₂/largely crystalline HfO₂ with an oxide layer of 75% Te and 25% Ga", "family": "dipole layers between amorphous silica and largely crystalline hafnia", "design": {"dopant": "Ga", "codopant": "Te", "share": 75}, "added_cations_1e14_per_cm2": {"Ga": 1.81, "Te": 5.44}, "method": "Learned potentials made this structure. NEP89 quenched the two films, and PET-MAD relaxed them, and then, with every mass set to 25 u, melted the middle of the stack at 5000 K, held it at 3200 K for 4.5 ps, cooled it to 1400 K in 9 ps and then to 100 K, and relaxed it. r²SCAN at 500 eV (PAW, Γ point, dipole correction) then relaxed it for up to 12 steps, towards 0.12 eV/Å. Atoms tagged 0 stayed where the potentials put them, and those tagged 2 moved as one body. The undoped stacks' and crystalline oxides' values were calculated beforehand in the DFT code, with the same PAW files. A threshold shift is the vacuum step of a blank, which is the same stack with a layer of HfO₂, less this stack's.", "check_against_measurements": "This method missed its check: for six elements, differences between mean shifts were 0.32 V off, where 0.25 was allowed and predicting no change gives 0.44. That supports a large change's direction, and not its size. The other quantities are unchecked. No measured shift was compared for Ga. No measured shift was compared for Te.", "limits": "There is no silicon channel, gate metal or fixed charge, and the layer was put at the interface by hand. The potentials have no explicit long-range electrostatics. PET-MAD's energies favour large dipoles more than r²SCAN's do, so it probably exaggerates differences between layers. The slab's free faces can set its gap. The melt's height is fixed by an assumed volume for each oxide, which the added thickness mostly repeats.", "note": "This is one small glass. Its step scatters from glass to glass by 0.6 to 1.2 V, depending on the layer, so only the mean of many is a prediction. A state's shares are as the DFT code divides it among the atoms, and another division would give other shares.", "zero_of_the_shifts": "The blank only adds HfO₂ to HfO₂, which should shift nothing, yet its vacuum step lies 0.26 ± 0.05 V from that of the stack with no layer, for an unknown cause. So the zero of these shifts is unsure by about that much, and those from the blank were mostly more negative than the measured ones.", "threshold_shift_of_all_cells_V": {"mean": -0.64, "standard_error": 0.068, "cells": 127, "mean_from_the_stack_with_no_layer": -0.374}, "r2SCAN": {"vacuum_step_hafnia_less_silica_eV": -0.91, "slab_gap_eV": 3.448, "highest_filled_state_shares": {"Si": 0.0, "O": 0.75, "Hf": 0.05, "Te": 0.2, "Ga": 0.0}, "lowest_empty_state_shares": {"Si": 0.03, "O": 0.47, "Hf": 0.03, "Te": 0.47, "Ga": 0.0}, "threshold_shift_V": -0.784, "largest_force_left_eV_per_angstrom": 0.086, "dopants": {"Ga": {"effective_coordination_number": 4.12, "oxygen_bond_angstrom": 1.873, "share_of_its_oxygens_on_Si": 0.44, "share_of_its_oxygens_on_Hf": 0.44}, "Te": {"effective_coordination_number": 3.31, "oxygen_bond_angstrom": 1.933, "share_of_its_oxygens_on_Si": 0.23, "share_of_its_oxygens_on_Hf": 0.64}}, "Si_O_Si_bridges": 43, "oxygens_on_one_Si": 10, "O_O_bonds": 0}, "structure_from_the_learned_potentials": {"cell_angstrom": [10.5, 10.5, 30.0], "elements": "Si O O O O O Si O O O O O Si Si O Si O O O Si O O O Si O Si Si Si O O Si Si O Si Si Si O O O Si Si O Si O O Si O O O O O Si O Si O O O O Si O Si O Si O O O O O O O O O O O O O O O Hf Hf O O O O O Hf Hf Hf Hf O O O O O O O Hf O Hf Hf O Hf O Hf Hf O O O O O Hf O O O O O O Hf O O O Hf O O Hf Hf O Hf O O Hf O Hf Hf O Hf O O O O O O Hf Hf O O O Te Te O O Ga O O O Te O Te Ga O O O Te O Te O O", "tags": "11011111001111111000010010000111011000100000100000101010101000101110011111122212122121211121221121222221222111211212211212111112221221221112221111111111111111111111111", "positions_angstrom": [[9.657, 2.864, 11.521], [2.01, 5.472, 10.696], [5.498, 1.942, 7.973], [7.894, 9.631, 12.786], [8.812, 1.644, 12.24], [3.763, 7.503, 10.3], [3.289, 6.012, 9.862], [8.706, 8.518, 10.647], [8.62, 5.064, 6.873], [3.021, 6.167, 8.179], [3.98, 1.336, 12.85], [0.771, 8.543, 12.234], [4.92, 8.527, 10.73], [7.487, 0.704, 12.59], [5.985, 8.218, 11.905], [1.574, 6.254, 14.957], [8.537, 4.026, 11.212], [2.45, 4.68, 5.97], [6.457, 4.384, 8.202], [3.416, 8.642, 6.434], [3.221, 0.674, 7.613], [8.249, 5.89, 9.429], [1.993, 8.897, 7.23], [6.089, 3.212, 7.15], [9.59, 2.877, 15.529], [8.752, 9.887, 7.495], [2.376, 6.126, 6.664], [6.188, 8.374, 7.985], [5.011, 3.895, 6.147], [4.033, 1.689, 10.12], [4.566, 4.571, 12.132], [4.615, 0.878, 11.437], [9.232, 0.253, 6.195], [8.681, 5.66, 10.974], [0.986, 5.219, 11.941], [0.744, 7.982, 7.756], [3.233, 3.182, 7.965], [9.786, 8.64, 7.667], [0.885, 7.781, 9.384], [7.53, 5.58, 7.989], [8.826, 3.444, 6.774], [0.48, 1.343, 7.813], [0.002, 1.269, 6.253], [3.533, 9.895, 5.404], [4.499, 5.096, 10.559], [3.462, 3.5, 6.366], [7.404, 2.807, 6.303], [4.726, 8.61, 7.367], [8.807, 0.345, 8.814], [3.287, 2.171, 5.459], [7.848, 6.6, 12.049], [3.953, 1.818, 8.514], [0.445, 10.462, 15.747], [2.821, 0.724, 6.006], [3.195, 3.68, 12.358], [9.991, 2.781, 5.846], [6.265, 0.827, 11.509], [9.069, 2.975, 8.316], [7.616, 8.243, 11.864], [6.768, 6.92, 7.567], [9.789, 1.638, 8.873], [0.836, 6.633, 6.826], [3.09, 2.557, 13.569], [7.237, 9.408, 7.321], [4.123, 9.868, 11.112], [10.341, 2.014, 10.314], [0.399, 3.68, 12.16], [3.229, 7.18, 5.753], [1.272, 0.677, 5.492], [10.198, 6.013, 11.344], [5.886, 3.556, 12.334], [6.011, 8.692, 9.531], [9.382, 5.398, 20.912], [5.432, 5.417, 19.956], [7.207, 6.929, 19.717], [10.04, 5.381, 24.547], [1.982, 5.387, 24.586], [7.551, 3.639, 22.778], [4.914, 3.471, 20.329], [0.834, 0.132, 24.167], [0.84, 4.491, 19.0], [10.077, 3.631, 22.59], [1.984, 8.881, 24.587], [5.015, 5.532, 16.808], [4.784, 5.393, 24.528], [10.279, 0.182, 20.344], [3.415, 8.886, 23.052], [10.158, 3.544, 20.448], [4.492, 7.552, 16.865], [1.055, 10.437, 18.728], [4.786, 1.892, 24.53], [8.862, 8.867, 20.847], [10.076, 7.133, 22.59], [4.825, 7.138, 22.57], [6.372, 3.479, 18.722], [8.893, 1.931, 20.96], [8.668, 5.389, 23.074], [4.724, 5.618, 13.34], [8.667, 1.889, 23.074], [0.835, 7.134, 24.169], [7.553, 7.141, 22.779], [6.076, 0.141, 24.162], [4.784, 8.89, 24.526], [2.226, 1.658, 18.586], [0.836, 3.633, 24.169], [2.296, 0.133, 22.769], [4.824, 3.636, 22.574], [1.57, 6.926, 19.595], [3.529, 0.066, 19.089], [8.803, 0.273, 18.971], [6.077, 3.64, 24.162], [1.678, 1.903, 13.981], [3.702, 8.86, 20.969], [7.224, 5.391, 24.591], [6.215, 1.835, 20.687], [2.299, 3.636, 22.772], [10.04, 8.889, 24.546], [2.331, 8.909, 19.284], [3.405, 1.152, 16.821], [1.986, 1.882, 24.586], [6.223, 9.146, 20.378], [6.077, 7.141, 24.159], [3.116, 5.103, 20.832], [9.14, 3.162, 18.753], [5.255, 7.372, 20.496], [6.679, 5.498, 18.086], [3.704, 3.272, 14.876], [3.416, 1.886, 23.055], [7.227, 1.892, 24.596], [7.549, 0.142, 22.78], [7.608, 1.893, 19.226], [7.224, 8.892, 24.592], [3.415, 5.388, 23.054], [4.923, 0.223, 20.477], [2.296, 7.136, 22.767], [8.667, 8.892, 23.073], [8.384, 5.171, 17.216], [3.691, 1.868, 20.981], [0.904, 8.992, 20.762], [4.824, 0.139, 22.573], [10.044, 1.883, 24.543], [10.075, 0.129, 22.587], [10.241, 7.239, 20.46], [10.043, 4.099, 17.022], [2.474, 8.629, 17.101], [9.525, 7.682, 18.658], [4.074, 7.608, 18.822], [0.121, 9.092, 10.666], [2.581, 5.294, 19.002], [4.958, 9.42, 16.129], [0.869, 7.758, 15.042], [4.507, 4.905, 15.076], [6.413, 7.488, 17.401], [6.962, 1.498, 13.947], [0.945, 1.958, 20.261], [7.219, 3.446, 13.775], [6.273, 3.976, 15.239], [5.2, 0.747, 16.559], [0.621, 1.836, 15.464], [1.092, 2.485, 17.161], [1.456, 5.743, 13.403], [6.02, 0.647, 18.333], [1.881, 9.334, 15.392], [0.81, 5.297, 15.999], [7.845, 8.624, 18.962], [3.157, 6.461, 15.41], [3.429, 3.362, 18.895]]}, "structure_after_r2SCAN": {"cell_angstrom": [10.5, 10.5, 30.0], "elements": "Si O O O O O Si O O O O O Si Si O Si O O O Si O O O Si O Si Si Si O O Si Si O Si Si Si O O O Si Si O Si O O Si O O O O O Si O Si O O O O Si O Si O Si O O O O O O O O O O O O O O O Hf Hf O O O O O Hf Hf Hf Hf O O O O O O O Hf O Hf Hf O Hf O Hf Hf O O O O O Hf O O O O O O Hf O O O Hf O O Hf Hf O Hf O O Hf O Hf Hf O Hf O O O O O O Hf Hf O O O Te Te O O Ga O O O Te O Te Ga O O O Te O Te O O", "tags": "11011111001111111000010010000111011000100000100000101010101000101110011111122212122121211121221121222221222111211212211212111112221221221112221111111111111111111111111", "positions_angstrom": [[9.587, 2.798, 11.49], [1.972, 5.314, 10.496], [5.498, 1.942, 7.973], [7.903, 9.528, 12.788], [8.737, 1.551, 12.136], [3.809, 7.321, 10.355], [3.303, 5.887, 9.798], [8.704, 8.463, 10.635], [8.62, 5.064, 6.873], [3.021, 6.167, 8.179], [3.904, 1.18, 12.807], [0.744, 8.515, 12.18], [4.925, 8.402, 10.738], [7.457, 0.579, 12.538], [6.002, 8.101, 11.903], [1.335, 6.182, 14.65], [8.474, 3.96, 11.157], [2.45, 4.68, 5.97], [6.457, 4.384, 8.202], [3.416, 8.642, 6.434], [3.221, 0.674, 7.613], [8.188, 5.896, 9.43], [1.993, 8.897, 7.23], [6.089, 3.212, 7.15], [9.275, 2.781, 14.936], [8.752, 9.887, 7.495], [2.376, 6.126, 6.664], [6.188, 8.374, 7.985], [5.011, 3.895, 6.147], [4.028, 1.571, 10.099], [4.491, 4.299, 11.92], [4.582, 0.731, 11.404], [9.232, 0.253, 6.195], [8.644, 5.589, 10.941], [0.936, 5.118, 11.724], [0.744, 7.982, 7.756], [3.233, 3.182, 7.965], [9.786, 8.64, 7.667], [0.881, 7.796, 9.385], [7.53, 5.58, 7.989], [8.826, 3.444, 6.774], [0.48, 1.343, 7.813], [0.002, 1.269, 6.253], [3.533, 9.895, 5.404], [4.471, 4.875, 10.374], [3.462, 3.5, 6.366], [7.404, 2.807, 6.303], [4.726, 8.61, 7.367], [8.807, 0.345, 8.814], [3.287, 2.171, 5.459], [7.898, 6.527, 12.069], [3.953, 1.818, 8.514], [0.04, 10.297, 15.21], [2.821, 0.724, 6.006], [3.087, 3.445, 12.08], [9.991, 2.781, 5.846], [6.226, 0.631, 11.468], [9.069, 2.975, 8.316], [7.634, 8.153, 11.87], [6.768, 6.92, 7.567], [9.789, 1.638, 8.873], [0.836, 6.633, 6.826], [2.848, 2.38, 13.316], [7.237, 9.408, 7.321], [4.08, 9.72, 11.098], [10.348, 1.982, 10.307], [0.313, 3.642, 12.105], [3.229, 7.18, 5.753], [1.272, 0.677, 5.492], [10.182, 5.945, 11.133], [5.778, 3.286, 12.168], [6.001, 8.634, 9.538], [8.898, 5.291, 20.235], [5.169, 5.295, 19.516], [6.831, 6.883, 19.055], [9.544, 5.275, 23.888], [1.487, 5.28, 23.928], [7.055, 3.532, 22.12], [4.484, 3.391, 19.692], [0.339, 0.025, 23.508], [0.412, 4.348, 18.412], [9.581, 3.524, 21.931], [1.488, 8.774, 23.928], [4.689, 5.44, 16.431], [4.288, 5.286, 23.87], [9.809, 0.039, 19.715], [2.919, 8.779, 22.393], [9.687, 3.42, 19.829], [4.183, 7.507, 16.314], [0.656, 10.317, 18.169], [4.29, 1.786, 23.871], [8.42, 8.787, 20.191], [9.581, 7.026, 21.932], [4.33, 7.031, 21.911], [5.966, 3.398, 18.124], [8.4, 1.83, 20.32], [8.172, 5.282, 22.416], [4.612, 5.379, 13.108], [8.171, 1.782, 22.415], [0.339, 7.027, 23.51], [7.057, 7.034, 22.12], [5.58, 0.034, 23.503], [4.289, 8.784, 23.867], [1.85, 1.526, 18.123], [0.34, 3.526, 23.51], [1.801, 0.026, 22.11], [4.329, 3.53, 21.915], [1.084, 6.8, 18.912], [3.127, -0.084, 18.465], [8.39, 0.209, 18.305], [5.581, 3.533, 23.503], [1.427, 1.66, 13.556], [3.262, 8.735, 20.336], [6.729, 5.284, 23.932], [5.745, 1.739, 20.062], [1.803, 3.53, 22.113], [9.544, 8.782, 23.887], [1.904, 8.77, 18.695], [2.88, 0.927, 16.233], [1.491, 1.776, 23.928], [5.792, 9.057, 19.701], [5.581, 7.034, 23.5], [2.725, 5.028, 20.142], [8.688, 3.055, 18.123], [4.878, 7.263, 19.905], [6.393, 5.364, 17.56], [3.256, 3.184, 14.65], [2.92, 1.779, 22.396], [6.732, 1.786, 23.938], [7.053, 0.036, 22.121], [7.157, 1.777, 18.595], [6.729, 8.785, 23.934], [2.919, 5.281, 22.395], [4.503, 0.108, 19.847], [1.8, 7.029, 22.108], [8.171, 8.785, 22.414], [8.046, 5.058, 16.561], [3.182, 1.762, 20.27], [0.446, 8.838, 20.147], [4.328, 0.032, 21.914], [9.549, 1.776, 23.884], [9.579, 0.022, 21.929], [9.732, 7.151, 19.79], [9.699, 3.971, 16.499], [2.148, 8.554, 16.553], [9.081, 7.637, 17.952], [3.722, 7.452, 18.242], [0.082, 9.088, 10.63], [2.124, 5.196, 18.336], [4.635, 9.356, 15.56], [0.52, 7.613, 14.709], [4.246, 4.7, 14.8], [6.158, 7.373, 16.744], [6.928, 1.375, 13.868], [0.465, 1.839, 19.685], [7.061, 3.315, 13.696], [5.91, 3.61, 15.07], [4.701, 0.697, 15.943], [0.286, 1.653, 15.001], [0.659, 2.326, 16.682], [1.442, 5.703, 13.112], [5.557, 0.602, 17.683], [1.509, 9.222, 14.857], [0.576, 5.166, 15.622], [7.393, 8.534, 18.169], [2.904, 6.418, 15.055], [3.035, 3.294, 18.221]]}, "run_times": ["melt and quench of 2 cells with the learned potential PET-MAD, 64 runs (167 atoms): 2,304 to 5,700 s each on 4 vCPUs (AMD EPYC, Intel Xeon).", "r²SCAN relaxation, 128 runs (167 atoms): 124 to 1,288 s each on 16 vCPUs (AMD EPYC, Intel Xeon).", "HSE06 single point, 3 runs (167 atoms): 437 to 602 s each on 16 vCPUs (AMD EPYC)."]}